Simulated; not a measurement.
{"formula": "C7H13N3O3", "space_group": "P2_1", "property": "orbital make-up of the electronic states", "method": {"name": "r²SCAN+rVV10, with Löwdin's projections of the states", "program": "our DFT code", "known_error": "In our tests on 61 crystals, our DFT code and VASP agreed within 0.05 eV on a centre and 1 point on a share nine times in ten, but another choice of orbitals often changes a share by 10 to 60% of itself, and typically moves a centre by 0.1 eV, or by 0.3 for an early metal's d and 0.7 for a metal's p."}, "notes": ["Our DFT code projects the states on free atoms' orbitals, made orthogonal by Löwdin's method, and our own script averages over energy, so counts and shares are approximate.", "A shell's centre is the mean energy of the middle 80% of its filled states, over all its element's atoms, and its marks are the means around their 10% and 90% points. Its count includes its share of the bonds, so a formally empty shell has one too.", "What a shell has below the lowest energy that is counted, as in the 2s bands of N, O and F, is left out, so its count can be short.", "Energies are from the valence-band top, and states are counted down to −12 eV. A shell may have gaps between its marks, so its centre is a mean and needn't be a level. Weight in a distant band can pull a mark far out, and the centre too.", "The shares of the highest filled and the lowest empty state are means over any states that are degenerate with them. Those within 0.3 eV can differ, since a flatter band nearby can outweigh that state.", "The rest of the states lies in shells that aren't named, such as most elements' outer s, or in no orbital, as between the atoms.", "The remaining notes are on the crystal's structure and ground state.", "In a crystal of molecules, the gap in r²SCAN+rVV10 was typically 35 to 45% narrower than by G₀W₀ in our tests."], "values": {"filled_shells": {"C 2p": {"electrons_per_atom": 2.5, "centre_eV": -4.83, "lower_mark_eV": -8.0, "upper_mark_eV": -2.5}, "H 1s": {"electrons_per_atom": 0.6, "centre_eV": -5.29, "lower_mark_eV": -9.5, "upper_mark_eV": -2.6}, "O 2p": {"electrons_per_atom": 4.7, "centre_eV": -2.55, "lower_mark_eV": -6.5, "upper_mark_eV": -0.3}, "N 2p": {"electrons_per_atom": 3.9, "centre_eV": -4.83, "lower_mark_eV": -9.4, "upper_mark_eV": -0.5}}, "shares_within_0.3_eV_of_the_valence_band_top_percent": {"O 2p": 58, "N 2p": 24, "C 2p": 11, "H 1s": 4, "the rest": 3}, "shares_within_0.3_eV_of_the_conduction_band_bottom_percent": {"C 2p": 50, "O 2p": 17, "N 2p": 14, "H 1s": 8, "the rest": 11}, "shares_of_the_highest_filled_state_percent": {"O 2p": 61, "N 2p": 22, "C 2p": 11, "H 1s": 3, "the rest": 3}, "shares_of_the_lowest_empty_state_percent": {"C 2p": 49, "O 2p": 17, "N 2p": 14, "H 1s": 5, "the rest": 16}}, "structure": {"cell": {"a": 7.97, "b": 5.016, "c": 10.943, "beta": 96.65}, "sites": [["C", "2a", 0.0437, 0, 0.1448], ["C", "2a", 0.1148, 0.5505, 0.7929], ["C", "2a", 0.2453, 0.1248, 0.5347], ["C", "2a", 0.2497, 0.3483, 0.629], ["C", "2a", 0.2723, 0.4034, 0.36], ["C", "2a", 0.2722, 0.5246, 0.8868], ["C", "2a", 0.3671, 0.4785, 0.2544], ["H", "2a", 0.0378, 0.8027, 0.1024], ["H", "2a", 0.0173, 0.2347, 0.6741], ["H", "2a", 0.0585, 0.1488, 0.0744], ["H", "2a", 0.1143, 0.0693, 0.5051], ["H", "2a", 0.1553, 0.0056, 0.2126], ["H", "2a", 0.1113, 0.7525, 0.7543], ["H", "2a", 0.2793, 0.4878, 0.1704], ["H", "2a", 0.3079, -0.0501, 0.5789], ["H", "2a", 0.2935, 0.9331, 0.9057], ["H", "2a", 0.4203, 0.6781, 0.2707], ["H", "2a", 0.4403, 0.1041, 0.4144], ["H", "2a", 0.4426, 0.7484, 0.9964], ["H", "2a", 0.4683, 0.3392, 0.2418], ["O", "2a", 0.1429, 0.5231, 0.3823], ["O", "2a", 0.331, 0.3022, 0.9171], ["O", "2a", 0.3693, 0.5063, 0.647], ["N", "2a", 0.1197, 0.357, 0.6955], ["N", "2a", 0.3319, 0.1992, 0.4312], ["N", "2a", 0.3335, 0.7505, 0.9373]], "relaxed_in": "r²SCAN+rVV10", "starting_structure": "a measured one from the Crystallography Open Database"}, "ground_state": {"method": "r²SCAN+rVV10", "program": "our DFT code", "energy_above_hull_meV_per_atom": 102, "magnetic_order": "none"}, "notes_on_the_results": {"notes": ["The remaining notes are on the crystal's structure and ground state.", "Its volume ends 6% smaller than in the measured structure from which it began. The calculation leaves out thermal and zero-point expansion."]}, "run_times": {"this_property": ["Our DFT code, r²SCAN+rVV10 single point with density of states (52 atoms, 60 k-points, 385-point k-mesh for the density of states): 1.9 min on 16 vCPUs (Intel Xeon)."]}}